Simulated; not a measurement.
{"formula": "AgZnPS4", "space_group": "Pna2_1", "property": "phonon spectrum", "method": {"name": "harmonic phonons by finite displacements in r²SCAN", "program": "The DFT code for the forces and phonopy 4.13 for the interpolation, with our own scripts for the force constants and sums", "known_error": "In our tests of r²SCAN on insulators without moments, the highest optical frequency at Γ, without any longitudinal shift, was typically 1.3% from the measured one (91 crystals) and the entropy at 298 K 1.2% (62), with nine in ten within about 6 and 4%, but one soft polar mode was 30% too low."}, "notes": ["The force constants are from frozen waves at 8 distinct wavevectors, on a superlattice that is at least 12 Å across.", "The LO–TO splitting is from Born charges and ε∞ found by perturbation theory with r²SCAN.", "The optical frequencies at Γ are without the shift of the longitudinal modes.", "The sums over the modes are given whether or not the crystal survives to each temperature, and leave out anharmonicity and thermal expansion.", "An instability between the calculated wavevectors could be missed, as could a weak one to a uniform strain.", "The Debye temperature is that of a Debye spectrum with the same mean frequency, and can lie far from the usual one, which rests on the sound waves.", "The dispersion's lines are in the reciprocal axes of the conventional cell, and run from Γ up to the wave that doubles the primitive cell. A point with * is interpolated, which is least sure for the lowest branches, and can make a real mode imaginary. At ζ = 0 the longitudinal modes have their shift for that direction.", "Wavevectors q are in the reciprocal axes of the conventional cell.", "The remaining notes are on the crystal's structure and ground state.", "r²SCAN puts Cu's and Ag's filled d levels too high, so such a compound's gap is typically 0.6 to 1.1 eV too narrow, and can close."], "values": {"has_imaginary_modes": false, "highest_frequency_cm-1": 572, "optical_frequencies_at_gamma_cm-1": [38, 39, 39, 42, 48, 55, 55, 59, 62, 63, 69, 70, 74, 75, 77, 77, 87, 89, 95, 108, 113, 119, 123, 129, 132, 148, 151, 156, 159, 161, 168, 169, 169, 170, 173, 177, 181, 215, 216, 222, 222, 225, 225, 228, 228, 240, 240, 245, 247, 273, 274, 276, 281, 287, 290, 292, 293, 314, 314, 320, 320, 333, 334, 337, 339, 406, 406, 409, 409, 498, 506, 510, 510, 511, 514, 525, 533, 535, 540, 561, 566], "highest_longitudinal_frequency_at_gamma_cm-1": 572, "frequencies_at_zone_boundary_cm-1": {"q = (1/2, 0, 0)": [27, 27, 28, 28, 39, 39, 47, 47, 55, 55, 61, 61, 62, 62, 71, 71, 76, 76, 80, 80, 100, 100, 103, 103, 123, 123, 134, 134, 150, 150, 159, 159, 165, 165, 168, 168, 171, 171, 180, 180, 216, 216, 223, 223, 226, 226, 228, 228, 237, 237, 250, 250, 277, 277, 277, 277, 289, 289, 294, 294, 314, 314, 321, 321, 335, 335, 337, 337, 406, 406, 409, 409, 501, 501, 511, 511, 517, 517, 530, 530, 539, 539, 567, 567], "q = (1/2, 1/2, 0)": [39, 39, 40, 40, 44, 44, 54, 54, 56, 56, 60, 60, 66, 66, 73, 73, 82, 82, 82, 82, 101, 101, 104, 104, 124, 124, 130, 130, 149, 149, 155, 155, 160, 160, 167, 167, 174, 174, 180, 180, 216, 216, 218, 218, 226, 226, 229, 229, 237, 237, 246, 246, 275, 275, 276, 276, 289, 289, 297, 297, 310, 310, 321, 321, 334, 334, 341, 341, 406, 406, 407, 407, 502, 502, 508, 508, 518, 518, 523, 523, 547, 547, 568, 568], "q = (0, 0, 1/2)": [39, 39, 40, 40, 48, 48, 53, 53, 59, 59, 60, 60, 72, 72, 74, 74, 87, 87, 93, 93, 98, 98, 109, 109, 120, 120, 125, 125, 160, 160, 161, 161, 166, 166, 167, 167, 175, 175, 177, 177, 221, 221, 221, 221, 227, 227, 227, 227, 243, 243, 248, 248, 273, 273, 281, 281, 292, 292, 294, 294, 311, 311, 312, 312, 331, 331, 336, 336, 409, 409, 409, 409, 510, 510, 514, 514, 530, 530, 537, 537, 549, 549, 551, 551], "q = (0, 1/2, 0)": [40, 40, 43, 43, 46, 46, 54, 54, 56, 56, 62, 62, 66, 66, 72, 72, 78, 78, 83, 83, 96, 96, 110, 110, 124, 124, 129, 129, 150, 150, 157, 157, 159, 159, 166, 166, 174, 174, 181, 181, 216, 216, 218, 218, 227, 227, 229, 229, 237, 237, 246, 246, 273, 273, 278, 278, 288, 288, 297, 297, 310, 310, 321, 321, 333, 333, 342, 342, 406, 406, 407, 407, 503, 503, 508, 508, 516, 516, 524, 524, 547, 547, 567, 567], "q = (1/2, 0, 1/2)": [40, 40, 40, 40, 53, 53, 53, 53, 59, 59, 59, 59, 75, 75, 75, 75, 92, 92, 92, 92, 101, 101, 101, 101, 122, 122, 122, 122, 160, 160, 160, 160, 166, 166, 166, 166, 176, 176, 176, 176, 221, 221, 221, 221, 227, 227, 227, 227, 246, 246, 246, 246, 277, 277, 277, 277, 293, 293, 293, 293, 312, 312, 312, 312, 334, 334, 334, 334, 409, 409, 409, 409, 512, 512, 512, 512, 533, 533, 533, 533, 550, 550, 550, 550], "q = (0, 1/2, 1/2)": [46, 46, 46, 46, 54, 54, 55, 55, 56, 56, 59, 59, 73, 73, 82, 82, 85, 85, 97, 97, 99, 99, 111, 111, 123, 123, 127, 127, 156, 156, 157, 157, 163, 163, 167, 167, 172, 172, 182, 182, 218, 218, 222, 222, 227, 227, 230, 230, 243, 243, 247, 247, 273, 273, 280, 280, 290, 290, 297, 297, 309, 309, 312, 312, 333, 333, 337, 337, 407, 407, 408, 408, 509, 509, 514, 514, 522, 522, 536, 536, 549, 549, 555, 555], "q = (1/2, 1/2, 1/2)": [46, 46, 47, 47, 54, 54, 55, 55, 56, 56, 59, 59, 75, 75, 76, 76, 90, 90, 97, 97, 103, 103, 104, 104, 123, 123, 128, 128, 156, 156, 157, 157, 163, 163, 165, 165, 177, 177, 179, 179, 220, 220, 220, 220, 227, 227, 230, 230, 244, 244, 246, 246, 276, 276, 277, 277, 290, 290, 297, 297, 309, 309, 312, 312, 334, 334, 336, 336, 406, 406, 408, 408, 509, 509, 515, 515, 523, 523, 535, 535, 550, 550, 555, 555]}, "dispersion_cm-1": {"(ζ, 0, 0)": {"ζ = 0": [0, 0, 0, 38, 39, 39, 42, 48, 55, 55, 59, 62, 63, 69, 70, 74, 75, 77, 77, 87, 89, 96, 108, 113, 119, 129, 132, 132, 148, 151, 159, 160, 161, 168, 169, 169, 170, 173, 177, 181, 215, 216, 222, 222, 225, 225, 228, 228, 240, 240, 245, 252, 273, 274, 281, 283, 287, 290, 292, 295, 314, 314, 320, 320, 333, 334, 337, 339, 406, 406, 409, 409, 498, 506, 510, 511, 514, 520, 525, 533, 540, 540, 566, 569], "ζ = 1/4*": [14, 16, 25, 37, 38, 39, 39, 48, 56, 56, 59, 62, 63, 66, 70, 71, 74, 77, 79, 86, 92, 98, 105, 111, 120, 126, 133, 134, 148, 151, 159, 159, 163, 167, 168, 169, 170, 173, 178, 181, 215, 216, 222, 224, 224, 226, 228, 228, 238, 239, 248, 252, 274, 275, 280, 281, 288, 289, 293, 294, 314, 314, 320, 321, 333, 335, 336, 338, 406, 406, 409, 409, 499, 504, 510, 511, 514, 519, 527, 533, 539, 540, 566, 568], "ζ = 1/2": [27, 27, 28, 28, 39, 39, 47, 47, 55, 55, 61, 61, 62, 62, 71, 71, 76, 76, 80, 80, 100, 100, 103, 103, 123, 123, 134, 134, 150, 150, 159, 159, 165, 165, 168, 168, 171, 171, 180, 180, 216, 216, 223, 223, 226, 226, 228, 228, 237, 237, 250, 250, 277, 277, 277, 277, 289, 289, 294, 294, 314, 314, 321, 321, 335, 335, 337, 337, 406, 406, 409, 409, 501, 501, 511, 511, 517, 517, 530, 530, 539, 539, 567, 567]}, "(0, ζ, 0)": {"ζ = 0": [0, 0, 0, 38, 39, 39, 42, 48, 55, 55, 60, 62, 63, 69, 70, 74, 75, 77, 77, 87, 89, 95, 109, 113, 119, 123, 130, 132, 148, 151, 156, 161, 163, 168, 169, 170, 172, 173, 177, 182, 215, 216, 222, 223, 225, 225, 228, 228, 240, 240, 245, 247, 274, 276, 276, 281, 287, 291, 292, 293, 314, 316, 320, 320, 333, 333, 337, 340, 406, 406, 409, 410, 498, 506, 510, 510, 511, 525, 533, 535, 540, 540, 561, 572], "ζ = 1/4*": [25, 25, 42, 42, 43, 44, 46, 48, 55, 56, 61, 62, 63, 67, 72, 73, 75, 78, 78, 89, 90, 97, 107, 113, 120, 124, 129, 131, 148, 151, 155, 159, 161, 166, 167, 169, 171, 174, 178, 182, 215, 217, 219, 220, 224, 227, 228, 230, 237, 241, 244, 247, 273, 275, 276, 280, 287, 290, 294, 296, 312, 313, 320, 322, 332, 333, 340, 341, 406, 406, 408, 409, 500, 504, 508, 511, 513, 523, 528, 529, 544, 545, 563, 570], "ζ = 1/2": [40, 40, 43, 43, 46, 46, 54, 54, 56, 56, 62, 62, 66, 66, 72, 72, 78, 78, 83, 83, 96, 96, 110, 110, 124, 124, 129, 129, 150, 150, 157, 157, 159, 159, 166, 166, 174, 174, 181, 181, 216, 216, 218, 218, 227, 227, 229, 229, 237, 237, 246, 246, 273, 273, 278, 278, 288, 288, 297, 297, 310, 310, 321, 321, 333, 333, 342, 342, 406, 406, 407, 407, 503, 503, 508, 508, 516, 516, 524, 524, 547, 547, 567, 567]}, "(0, 0, ζ)": {"ζ = 0": [0, 0, 0, 38, 39, 39, 42, 48, 55, 56, 59, 62, 63, 69, 70, 74, 76, 77, 77, 87, 89, 95, 108, 113, 119, 123, 129, 132, 148, 156, 156, 159, 161, 169, 169, 170, 170, 177, 179, 181, 215, 217, 222, 222, 225, 227, 228, 228, 240, 240, 245, 247, 273, 274, 276, 281, 290, 290, 292, 293, 314, 314, 320, 321, 333, 337, 337, 339, 406, 406, 409, 409, 502, 506, 510, 511, 514, 525, 532, 535, 540, 540, 561, 566], "ζ = 1/4*": [28, 29, 40, 40, 40, 48, 51, 51, 56, 58, 60, 62, 63, 70, 73, 75, 81, 82, 86, 88, 91, 99, 109, 111, 119, 122, 126, 130, 149, 155, 157, 157, 164, 167, 171, 171, 173, 176, 177, 179, 217, 219, 220, 225, 227, 227, 228, 228, 241, 243, 244, 248, 273, 273, 278, 281, 290, 291, 293, 293, 312, 313, 316, 318, 332, 335, 335, 338, 407, 408, 409, 410, 505, 510, 512, 512, 522, 530, 534, 536, 541, 543, 558, 560], "ζ = 1/2": [39, 39, 40, 40, 48, 48, 53, 53, 59, 59, 60, 60, 72, 72, 74, 74, 87, 87, 93, 93, 98, 98, 109, 109, 120, 120, 125, 125, 160, 160, 161, 161, 166, 166, 167, 167, 175, 175, 177, 177, 221, 221, 221, 221, 227, 227, 227, 227, 243, 243, 248, 248, 273, 273, 281, 281, 292, 292, 294, 294, 311, 311, 312, 312, 331, 331, 336, 336, 409, 409, 409, 409, 510, 510, 514, 514, 530, 530, 537, 537, 549, 549, 551, 551]}}, "density_of_states": {"bin_width_cm-1": 40, "percent_of_modes": [2, 18, 9, 10, 9, 10, 8, 9, 5, 0, 5, 0, 6, 7, 1]}, "mean_frequency_cm-1": 235, "mean_frequency_by_element_cm-1": {"Ag": 70, "Zn": 140, "P": 398, "S": 259}, "debye_temperature_of_the_mean_frequency_K": 451, "widest_gap_cm-1": 88, "branch_groups": [{"branches": 28, "range_cm-1": [0, 134], "kinetic_energy_percent": {"Ag": 38, "Zn": 29, "S": 28}}, {"branches": 12, "range_cm-1": [147, 182], "kinetic_energy_percent": {"S": 69, "P": 13, "Zn": 10}}, {"branches": 12, "range_cm-1": [215, 252], "kinetic_energy_percent": {"S": 80, "Zn": 11}}, {"branches": 8, "range_cm-1": [273, 298], "kinetic_energy_percent": {"S": 88}}, {"branches": 4, "range_cm-1": [308, 322], "kinetic_energy_percent": {"S": 84, "Zn": 11}}, {"branches": 4, "range_cm-1": [331, 342], "kinetic_energy_percent": {"S": 86, "Zn": 11}}, {"branches": 4, "range_cm-1": [406, 410], "kinetic_energy_percent": {"S": 99}}, {"branches": 12, "range_cm-1": [498, 572], "kinetic_energy_percent": {"P": 63, "S": 37}}], "zero_point_energy_meV_per_atom": 43.7, "vibrational_free_energy_meV_per_atom": {"50 K": 43, "100 K": 39, "200 K": 22, "298 K": -5, "600 K": -127, "1000 K": -347}, "vibrational_entropy_J_per_K_mol_atoms": {"50 K": 4.2, "100 K": 10.8, "200 K": 21.9, "298 K": 30.1, "600 K": 46.3, "1000 K": 58.7}, "isochoric_heat_capacity_J_per_K_mol_atoms": {"50 K": 6.6, "100 K": 12.7, "200 K": 19.1, "298 K": 21.8, "600 K": 24.0, "1000 K": 24.6}, "isochoric_specific_heat_at_298_K_J_per_g_K": 0.459, "mean_on_site_force_constant_N_per_m": {"Ag": 44, "Zn": 103, "P": 346, "S": 157}, "rms_displacement_along_one_axis_at_298_K_Å": {"Ag": 0.156, "Zn": 0.117, "P": 0.092, "S": 0.11}, "rms_displacement_along_one_axis_at_0_K_Å": {"Ag": 0.053, "Zn": 0.05, "P": 0.046, "S": 0.054}, "rms_displacement_by_axis_at_298_K_Å": {"Ag": {"a": 0.161, "b": 0.166, "c": 0.14}, "Zn": {"a": 0.116, "b": 0.119, "c": 0.117}, "P": {"a": 0.093, "b": 0.093, "c": 0.091}, "S": {"a": 0.114, "b": 0.109, "c": 0.105}}}, "structure": {"cell": {"a": 12.589, "b": 7.609, "c": 6.117}, "sites": [["Ag", "4a", 0.0731, 0.2195, 0], ["Zn", "4a", 0.1589, 0.4846, 0.4966], ["P", "4a", 0.0952, 0.7314, 0.9945], ["S", "4a", 0.0624, 0.2326, 0.4133], ["S", "4a", 0.113, 0.7482, 0.3295], ["S", "4a", 0.168, 0.9465, 0.8549], ["S", "4a", 0.1696, 0.5099, 0.881]], "relaxed_in": "r²SCAN", "starting_structure": "a measured one from the Crystallography Open Database"}, "ground_state": {"method": "r²SCAN", "program": "dft", "energy_above_hull_meV_per_atom": 0, "magnetic_order": "none"}, "notes_on_the_results": {"notes": ["The zone's boundary is listed only where a wave doubles the cell. The softest mode there has 41% of its kinetic energy on Ag, 33% on S and 18% on Zn, and moves the atoms mostly along c. Ag moves furthest."]}, "run_times": {"this_property": ["r²SCAN single point (28 atoms, 32 k-points): 48 s on 4 vCPUs (AMD EPYC).", "r²SCAN single point, 190 runs: from 13 s (28 atoms, 32 k-points) to 69 s (56 atoms, 16 k-points) on 16 vCPUs (AMD EPYC), summing to 1.8 h.", "r²SCAN DFPT permittivity and Born charges with their ground state (28 atoms, 36 k-points, further k-points of its own for the field's response): 1.7 min on 16 vCPUs (AMD EPYC).", "phonopy, phonon spectrum and thermal properties from given force constants (28 atoms): 4 s on 4 vCPUs (AMD EPYC).", "phonopy, phonon density of states from given force constants (28 atoms): 2 s on 4 vCPUs (AMD EPYC).", "phonopy, phonon dispersion from given force constants (28 atoms): 2 s on 4 vCPUs (AMD EPYC).", "Together these used 29 vCPU-hours."]}}